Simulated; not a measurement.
{"formula": "Pt12InSb3", "space_group": "Fmm2", "property": "electric field gradients and quadrupole couplings", "method": {"name": "r²SCAN", "program": "dft", "known_error": "These runs use's own PAW data, which differ from the ground state's."}, "notes": ["The gradients are for atoms at rest. Vzz is the tensor's principal value of largest size. A coupling is the size of eQVzz/h, for the isotope's tabulated quadrupole moment Q (Stone, IAEA, INDC(NDS)-0833, 2021). A site's number counts its element's sites in the structure's order.", "Spin–orbit coupling is left out, which can move the gradients at and beside Pt, In and Sb. In our tests it moved some heavy elements' by next to nothing, and Bi's in Bi₂Se₃ by over half."], "caution": "Some of these results are doubtful; see the notes after them.", "values": {"sites": {"Pt1": {"Vzz_1e21_V_per_m2": -17.6, "asymmetry": 0.19, "Vzz_axis": "along c"}, "Pt2": {"Vzz_1e21_V_per_m2": -21.6, "asymmetry": 0.04, "Vzz_axis": "along c"}, "Pt3": {"Vzz_1e21_V_per_m2": -11.3, "asymmetry": 0.08, "Vzz_axis": "along c"}, "Pt4": {"Vzz_1e21_V_per_m2": -20.7, "asymmetry": 0.2, "Vzz_axis": "along c"}, "Pt5": {"Vzz_1e21_V_per_m2": -18.0, "asymmetry": 0.01, "Vzz_axis": "at 42° to its shortest bond (to Pt)"}, "Pt6": {"Vzz_1e21_V_per_m2": -17.0, "asymmetry": 0.02, "Vzz_axis": "at 41° to its shortest bond (to Pt)"}, "Pt7": {"Vzz_1e21_V_per_m2": -14.6, "asymmetry": 0.03, "Vzz_axis": "at 39° to its shortest bond (to Pt)"}, "Pt8": {"Vzz_1e21_V_per_m2": 17.4, "asymmetry": 0.95, "Vzz_axis": "towards a neighbouring Sb"}, "In": {"Vzz_1e21_V_per_m2": -1.51, "asymmetry": 0.81, "isotope": "115In", "quadrupole_coupling_size_MHz": 28.2, "highest_NQR_line_MHz": 4.44}, "Sb1": {"Vzz_1e21_V_per_m2": -3.53, "asymmetry": 0.87, "isotope": "121Sb", "quadrupole_coupling_size_MHz": 46.3, "highest_NQR_line_MHz": 12.5}, "Sb2": {"Vzz_1e21_V_per_m2": 2.52, "asymmetry": 0.96, "isotope": "121Sb", "quadrupole_coupling_size_MHz": 33.1, "highest_NQR_line_MHz": 8.82}, "Sb3": {"Vzz_1e21_V_per_m2": -2.68, "asymmetry": 0.31, "isotope": "121Sb", "quadrupole_coupling_size_MHz": 35.2, "highest_NQR_line_MHz": 10.4}}}, "structure": {"cell": {"a": 5.61, "b": 5.665, "c": 33.893}, "sites": [["Pt", "4a", 0, 0, 0], ["Pt", "4a", 0, 0, 0.1187], ["Pt", "4a", 0, 0, 0.2402], ["Pt", "4a", 0, 0, 0.3611], ["Pt", "8b", 0.25, 0.25, 0.0591], ["Pt", "8b", 0.25, 0.25, 0.1799], ["Pt", "8b", 0.25, 0.25, 0.3009], ["Pt", "8c", 0, 0.2457, 0.9295], ["In", "4a", 0, 0, 0.7411], ["Sb", "4a", 0, 0, 0.4946], ["Sb", "4a", 0, 0, 0.6211], ["Sb", "4a", 0, 0, 0.8613]], "relaxed_in": "r²SCAN", "starting_structure": "a calculated one from the Alexandria database"}, "ground_state": {"method": "r²SCAN", "program": "dft", "energy_above_hull_meV_per_atom": 61, "magnetic_order": "none"}, "notes_on_the_results": {"notes": ["At Pt8, a coarser mesh of k-points changes the gradient by 6%.", "By Löwdin's projections in the DFT code, Pt2's d orbitals hold 9.11 electrons, and dxy + dx²−y² − (dxz + dyz)/2 − dz² is −0.02, with z along the axis of Vzz; Pt4's d orbitals hold 9.05 electrons, and dxy + dx²−y² − (dxz + dyz)/2 − dz² is +0.02, with z along the axis of Vzz; Pt5's d orbitals hold 9.09 electrons, and dxy + dx²−y² − (dxz + dyz)/2 − dz² is +0.02, with z along the axis of Vzz. These counts move charge from anions to cations, so they compare only between sites with like neighbours, and to about 0.03 electron. A positive imbalance makes Vzz more positive, but uneven p orbitals, which aren't counted, often outweigh it.", "The gradient at Pt1, Pt2, Pt3, Pt4, Pt5, Pt6, Pt7 and Pt8 is what is left of large parts that cancel.", "At In, Sb1, Sb2 and Sb3, a coarser mesh of k-points may change the gradient by up to a quarter, or by 0.04 × 10²¹ V/m² where it is small.", "We haven't compared a gradient at Pt1, Pt2, Pt3, Pt4, Pt5, Pt6, Pt7 and Pt8 with measurement, so the known error doesn't cover it.", "Where the asymmetry is near 1, Vzz's sign and axis say little."]}, "run_times": {"this_property": ["r²SCAN single point with electric field gradients (16 atoms, 765 k-points): 5.3 min on 4 vCPUs (Intel Xeon).", "r²SCAN single point with electric field gradients on a coarser k-mesh as a check (16 atoms, 324 k-points): 4.8 min on 4 vCPUs (Intel Xeon).", "r²SCAN single point (16 atoms, 324 k-points): 32 s on 16 vCPUs (AMD EPYC).", "Together these used 49 vCPU-minutes."]}}